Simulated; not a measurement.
{"formula": "Mn3Ge", "space_group": "P6_3/mmc", "property": "phonon-limited electrical resistivity", "method": {"name": "An attempt at harmonic phonons and their coupling to each spin's electrons by linear response in PBEsol, without spin–orbit coupling, and then at the Boltzmann equation with the spins held as they came out, whose result our own script scales to the converged plasma energies", "program": "dft"}, "notes": ["Magnons and disorder of the spins are left out. They add to the resistivity and mix the two spins' currents, the more so the nearer the ordering temperature is, which isn't calculated here.", "These numbers are for spins that are held in order, which can itself make directions differ. If the real crystal orders only below 300 K, or not at all, then at 300 K its current isn't polarised, and any disordered moments may scatter more than the phonons do.", "It's in PBEsol since the DFT code's linear response in r²SCAN doesn't take magnets.", "The remaining notes are on the crystal's structure and ground state.", "A real form can lie above another if it is made at high pressure or temperature. DFT can also misrank two forms, as r²SCAN puts rutile above anatase, and hcp Co above bcc.", "r²SCAN can give a metal moments that are too large, or that the real one lacks, and can choose the wrong order.", "r²SCAN's large moments on Mn made several metals' volumes over 5% too large in our tests."], "caution": "Some of these results are doubtful; see the notes after them.", "structure": {"cell": {"a": 5.35, "c": 4.41}, "sites": [["Mn", "6h", 0.8339, 0.6678, 0.25], ["Ge", "2c", "1/3", "2/3", 0.25]], "relaxed_in": "r²SCAN", "starting_structure": "a calculated one from the Materials Project"}, "values": {"resistivity_300K_microohm_cm": null}, "measured": ["The measured Néel temperature is about 372 K, with the composition Mn₃.₀₄Ge₀.₉₆, by SQUID magnetometry, on a single crystal (Chen et al., Nature Communications, 2021)."], "ground_state": {"method": "r²SCAN", "program": "dft", "energy_above_hull_meV_per_atom": 36, "magnetic_order": "ferrimagnetic"}, "notes_on_the_results": {"notes": ["No value is given. PBEsol loses or turns 46% of its moments, so the response would be of another state than the ground state's. Either state may be the real one.", "The run's numbers follow all the same. They may be far off.", "The DFT code relaxed the crystal again in PBEsol, starting from the ground state's magnetic order, where its volume is 14.6% smaller. The moments within its atoms' spheres are 46% smaller than the ground state's, and its net moment is 1.60 μB per formula unit, against the ground state's 2.64. Linear response gave its harmonic phonons and their coupling to each spin's electrons, on a mesh that stands for a supercell 12 Å wide.", "With the spins held as they came out, the Boltzmann equation gives a perfect crystal 71.6 μΩ cm from phonons at 300 K, as the inverse of its mean conductivity. Its principal values are 57.5, 78.6 and 84.7. The mean free path, weighted by the current, is 1.96 nm. That is so short that a real crystal's resistivity would begin to saturate.", "Carriers, in PBEsol: those of the majority spin have a plasma energy of 2.20 eV and 0.43 states per eV per atom, with λ = 0.53 and λ_tr = 0.54. Those of the minority have a plasma energy of 2.07 eV and 0.43 states per eV per atom, with λ = 0.60 and λ_tr = 0.60. λ_tr counts each collision by how much it turns the current.", "By Ziman's formula, each spin's conductivity goes as its plasma energy squared over λ_tr. If only phonons scatter, and no collision flips a spin, the current's spin polarisation is then +11% in the mean over directions, and runs from −37% to +37% with the direction.", "By Drude's formula, the resistivity is scaled from the plasma energies on the Fermi surface's mesh to the converged ones. On half as many points along each axis of that mesh, it differs by up to 4%. For any spin that carries much of the current, the full mesh's density of states is within 3% of the converged one. The phonons' own mesh wasn't refined. The phonons were calculated directly at none of the wavevectors that would double the primitive cell, so an instability there could be missed.", "The remaining notes are on the crystal's structure and ground state.", "Another structure of this formula, one from our own calculations in space group I4/mmm, lies 29 meV per atom below the crystal.", "A non-collinear magnetic order, of which none was calculated, is likely to be lower.", "In its magnetic order, a distortion strains the crystal by up to 0.6% and shifts atoms by up to 0.06 Å, which is averaged out in the structure that is given."], "on_the_method": {"known_error": "It leaves out magnons and disorder of the spins, and in our tests it gave 0.24 to 0.79 times the measured resistivities of seven magnets that are ordered at 300 K, and Fe's current a polarisation of 21%, against 77% measured in a film (arXiv:2412.20531). Those runs had passed the checks that this one failed."}}, "run_times": {"this_property": ["PBEsol single point, 2 runs (8 atoms, spin-polarised): 6 s (96 k-points) and 23 s (1,000 k-points) on 4 vCPUs (AMD EPYC).", "PBEsol relaxation, 2 runs (8 atoms, spin-polarised): 9 s (336 k-points, 8 steps) and 9 s (420 k-points, 4 steps) on 16 vCPUs (AMD EPYC).", "PBEsol DFPT electron–phonon coupling with its ground state and Boltzmann resistivity (8 atoms, 9×9×9 k-mesh, 3×3×3 q-mesh, 20×20×20 fine k- and q-mesh, spin-polarised): 80 min on 60 vCPUs (Intel Xeon).", "Together these used 80 vCPU-hours."]}}